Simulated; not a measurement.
{"formula": "NiAu5", "space_group": "Cmmm", "property": "Mössbauer parameters", "of": {"nucleus": "197Au"}, "method": {"name": "r²SCAN", "program": "dft", "known_error": "Those of linear gold(I) were 11 to 38% too small, and those of square-planar gold(III) up to 1.9 mm/s off, most of all where the measured one is near zero. These runs use the DFT code's usual PAW data, as the ground state did."}, "notes": ["The hyperfine field rests on the calculated magnetic order, leaves out its orbital and dipolar parts, which can be as large, and isn't given as a value. It has hardly been tested at this nucleus, and may be several times off.", "Spin–orbit coupling is left out, which can move the gradients at and beside Au. In our tests it moved some heavy elements' by next to nothing, and Bi's in Bi₂Se₃ by over half.", "The gradients are those of the magnetic state, whose order, uneven filling of the orbitals or slight distortion can give a site a gradient or an asymmetry that the structure's symmetry forbids."], "caution": "Some of these results are doubtful; see the notes after them.", "values": {"sites": {"Au1": {"isomer_shift_mm_per_s": null, "quadrupole_splitting_mm_per_s": -0.32, "Vzz_1e21_V_per_m2": -3.01, "asymmetry": 0.14, "Vzz_axis": "along b", "contact_hyperfine_field_T": null}, "Au2": {"isomer_shift_mm_per_s": null, "quadrupole_splitting_mm_per_s": -0.12, "Vzz_1e21_V_per_m2": -1.14, "asymmetry": 0.29, "Vzz_axis": "along c", "contact_hyperfine_field_T": null}, "Au3": {"isomer_shift_mm_per_s": null, "quadrupole_splitting_mm_per_s": -0.32, "Vzz_1e21_V_per_m2": -2.85, "asymmetry": 0.53, "Vzz_axis": "along a", "contact_hyperfine_field_T": null}}}, "structure": {"cell": {"a": 4.084, "b": 12.153, "c": 3.965}, "sites": [["Ni", "2a", 0, 0, 0], ["Au", "2c", 0.5, 0, 0.5], ["Au", "4i", 0, 0.3376, 0], ["Au", "4j", 0, 0.1598, 0.5]], "relaxed_in": "r²SCAN", "starting_structure": "a calculated one from the Alexandria database"}, "ground_state": {"method": "r²SCAN", "program": "dft", "energy_above_hull_meV_per_atom": 66, "magnetic_order": "antiferromagnetic", "kind_of_order_is_decided_in_this_method": false}, "notes_on_the_results": {"notes": ["The parameters are for atoms at rest. Velocities are for the γ ray of 77.3 keV. The splitting has the sign of eQVzz, for the ground level's tabulated quadrupole moment Q of +547 mb (Stone, IAEA, INDC(NDS)-0833, 2021). A site's number counts its element's sites in the structure's order.", "At Au1 the isomer shift comes out as +0.13 mm/s.", "At Au1 the calculation gives a contact hyperfine field of zero.", "At Au2 the isomer shift comes out as −0.26 mm/s.", "At Au2, a coarser mesh of k-points changes the quadrupole splitting by 0.02 mm/s.", "At Au2 the calculation gives a contact hyperfine field of size 12.6 T.", "At Au3 the isomer shift comes out as +0.03 mm/s.", "At Au3 the calculation gives a contact hyperfine field of zero.", "By Löwdin's projections in the DFT code, Au1's d orbitals hold 9.75 electrons, and dxy + dx²−y² − (dxz + dyz)/2 − dz² is +0.01, with z along the axis of Vzz; Au2's d orbitals hold 9.76 electrons, and dxy + dx²−y² − (dxz + dyz)/2 − dz² is 0.00, with z along the axis of Vzz; Au3's d orbitals hold 9.76 electrons, and dxy + dx²−y² − (dxz + dyz)/2 − dz² is 0.00, with z along the axis of Vzz. These counts move charge from anions to cations, so they compare only between sites with like neighbours, and to about 0.03 electron. A positive imbalance makes Vzz more positive, but uneven p orbitals, which aren't counted, often outweigh it.", "The isomer shift is against a source in Pt, from the density at the nucleus by a straight line that is fitted to the measured shifts of 12 sites. It misses those by nearly a fifth of their range, so the shift isn't given as a value.", "The remaining notes are on the crystal's structure and ground state.", "The magnetic order is undecided, since the lowest states are too close to rank with confidence. Only some starts reach its moments, and DFT often gives such a metal moments that the real one lacks, so this one's may not be real."]}, "run_times": {"this_property": ["r²SCAN single point with electric field gradients (12 atoms, 968 k-points, spin-polarised): 8.8 min on 16 vCPUs (Intel Xeon).", "r²SCAN single point with electric field gradients on a coarser k-mesh as a check (12 atoms, 486 k-points, spin-polarised): 1.7 min on 16 vCPUs (Intel Xeon).", "r²SCAN single point, 2 runs (12 atoms, 486 k-points, spin-polarised): 1.9 to 2.7 min each on 16 vCPUs.", "Together these used 4.0 vCPU-hours."]}}